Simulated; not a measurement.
{"film": "amorphous Ga–Zn oxide (Ga:Zn = 1:2)", "defect": "one added H", "method": "Plane-wave PAW DFT in VASP 6.6.1, with the potentials In_d, Ga_d_GW, Zn, O and H, at 450 eV, in a periodic amorphous cell of about 72 metal atoms, made self-consistent at the one k-point (¼, ¼, ¼). Each run begins with a rough one in PBEsol, which in a charged cell gives a BRMIX warning, as it starts from neutral atoms. Every run is a single point at a structure that r²SCAN relaxed in our DFT code, in a cell that a learned potential had quenched. A defect's structure is a minimum from a search about one site. It needn't be the lowest there, nor its charge the stable one. The cell has one defect for about 100 O, and a uniform background cancels any charge. Its O are matched to the perfect film's by the least movement, which also names any vacant site, and a distance from the defect is from the nearest of that site and its H. r²SCAN and LAK are meta-GGAs, and HSE06 is a screened hybrid. A shift is a core electron's binding energy, as XPS sees it, less its element's mean in the perfect cell. An initial-state shift has no hole, and is that of the depth of r²SCAN's 1s level, for the metals too. A shift with the hole comes from the cost in total energy of taking an electron from one atom's O 1s, In 3d, Ga 2p or Zn 2p shell and out of the cell, while the valence electrons relax, without spin, and the atoms and the other core electrons are held. That cost less the 1s level's depth is set against its mean over eight O, or two atoms of that metal, drawn at random from the perfect cell, and the difference is added to the initial-state shift. A defect's cell is aligned with the perfect one on the levels of the half of the atoms that lie furthest from the defect. The atoms described are any hydroxyl's O, the nearest metal to any H on metal and, where electrons are trapped, the nearby metal or pair of metals whose spheres gain most s electrons in r²SCAN. Beside an H, those must also match the metals that hold the electrons in our DFT code. If that leaves no O or no metal, the most changed one is added, which is that within 4 Å whose 1s level the defect moves most, up or down. In, Ga and Zn count as bonded to O within 2.65, 2.35 and 2.5 Å, and to H within 2.45, 2.2 and 2.25, and H to O within 1.3.", "film's_making": "The film is modelled by 7 cubic, periodic and stoichiometric cells of 156 atoms, with no surface and no hydrogen of their own. A learned potential cooled each from a melt, at 30 K/ps from 1,900 to 700 K, at no pressure. Most compositions were cooled more slowly, but those like this one then tend to crystallise. 1 more of this film's cells was dropped for beginning to crystallise. r²SCAN relaxed the cells to zero pressure, though a cube keeps a shear stress of about 1 GPa, and aged them: it put a vacancy (neutral, and +2) or a proton at each O, or a hydride beside each metal atom, relaxed, undid that and relaxed again, and kept any form that was over 0.04 eV lower with no O–O or metal–metal bond. A wider search can still find lower ones. A sputtered or ALD film isn't made so, and its structure may differ.", "known_errors": "An initial-state shift can have the wrong sign beside a defect: in our first 450 or so defects, r²SCAN's hole added 0.4 to 1.0 eV at a hydroxyl, and took 0.3 to 1.0 eV from a metal with trapped electrons, 0.2 ± 0.1 from a hydride's metal and 0.1 ± 0.2 from an O beside a vacancy. Beside a charged defect that was alone, with no free carriers, the shifts would be roughly 0.2 eV higher for each positive charge and lower for each negative one, which can be 100% of them, and that isn't added. The few drawn atoms leave the zero of the shifts with a hole unsure by about 0.04 eV, or 8% of a shift of 0.5 eV. In five defects' cells, a cutoff of 600 eV or four k-points moved r²SCAN's shifts by at most 0.01 eV, or 2% of their mean size. Between gases, such shifts were within about 5% of those of PySCF with all electrons, though each metal had only two or three gases. No larger cell was tried, and no second code has repeated a film.", "lab_check": "Against hydroxyls' measured O 1s shifts in eight crystalline hydroxides and oxyhydroxides, r²SCAN's were 14% (0.16 eV) off on average, mostly too small, which passes our bar of 25%. LAK's and HSE06's were 12% off. In amorphous InGaZnO₄, ZnGa₂O₄ and ZnAl₂O₄, seven separations of O 1s from a metal's line, less the same in that metal's own oxide, were 92% (0.23 eV) off in r²SCAN, which misses that bar, though the sources themselves scatter by 0.1 to 0.3 eV. The shifts of metal–metal bonds in GaSe and InSe had the right sign and were 33% too small, but are too few for a test. No shift at a vacancy or a hydride was checked.", "series": "XPS shifts: added H atoms in amorphous Ga–Zn oxide (Ga:Zn = 1:2)", "cell": {"name": "cell 7, site 137", "atoms_with_no_defect": "Ga24 Zn48 O84", "side_Å": 12.62, "film's_density_g/cm³": 5.14}, "charge": "−1", "hydrogen_is": "H on metal", "atoms_within_4_Å_of_the_defect_or_described_below,_by_their_numbers_in_this_cell,_xyz_in_Å": "H 156: 0.00 0.00 0.00; Zn 60: 0.75 1.41 -0.70; Zn 33: -1.11 0.19 1.39; Zn 28: -0.08 -1.60 -1.02; O 79: -1.73 -0.70 -1.73; O 153: 1.72 -1.81 0.53; Zn 67: 2.07 -0.16 1.53; O 137: 0.37 -0.18 2.63; O 132: 0.57 0.92 -2.58; O 73: 2.57 1.34 0.23; O 143: -2.46 -1.17 1.11; O 129: 0.27 2.92 0.43; O 77: -2.16 1.79 1.35; Zn 24: -3.19 -0.42 -0.54; Ga 13: -1.20 0.41 -3.05; O 155: 1.16 -1.99 -2.48; O 115: -0.79 -3.36 -0.74; Ga 4: 1.79 -0.39 -3.11; Zn 45: -1.85 -2.98 0.93; Zn 34: 3.19 -1.62 -0.75; Zn 66: -0.80 2.98 2.12; O 117: 3.27 -0.15 -2.05; O 124: -0.37 -3.15 2.23; Ga 22: 1.37 -3.31 1.51; Zn 46: 2.13 3.11 1.13", "about_this_form": ["This form came from a search for H on metal, which usually isn't the lowest at this charge: in r²SCAN a hydroxyl beside a metal–metal bond is often lower."], "atoms": [{"line": "O 1s of atom 153", "is": "the most changed O within 4 Å", "neighbours_(and_how_many_O_each_metal_has)": "Ga at 1.83 Å (4 O), Zn at 1.95 Å (4 O), Zn at 1.96 Å (4 O), Zn at 2.38 Å (4 O)", "from_the_defect_Å": 2.55, "in_the_perfect_film": "Ga at 1.87 Å (4 O), Zn at 1.99 Å (4 O), Zn at 2.00 Å (4 O), Zn at 2.13 Å (4 O)", "moved_from_there_Å": 0.15, "initial-state_shift_in_r²SCAN_eV": 0.2, "of_which_the_change_from_the_perfect_film_eV": -0.44, "shift_with_the_hole_eV": {"r²SCAN": 0.24, "LAK": 0.25, "HSE06": 0.25}}, {"line": "Zn 2p of atom 60", "is": "the nearest metal to an H on metal", "neighbours": "O at 1.95, 1.95 and 2.05 Å; H at 1.75 Å; nearest metal Zn at 2.86 Å", "from_the_defect_Å": 1.75, "in_the_perfect_film": "O at 1.96, 2.03, 2.09, 2.19 and 2.42 Å; nearest metal Zn at 2.79 Å", "moved_from_there_Å": 1.35, "initial-state_shift_in_r²SCAN_eV": 0.69, "of_which_the_change_from_the_perfect_film_eV": 0.49, "shift_with_the_hole_eV": {"r²SCAN": 0.4, "LAK": 0.38, "HSE06": 0.4}}], "other_atoms_within_4_Å": {"columns": "the atom (and its neighbours), its distance from the defect in Å, its initial-state shift in r²SCAN, and the change in that from the perfect film, in eV", "rows": ["Zn 33 (3 O and 1 H, was 3 O) 1.79 0.28 -0.14", "Zn 28 (4 O and 1 H, was 4 O) 1.90 0.03 0.22", "O 79 (GaZn2) 2.55 -0.63 -0.34", "Zn 67 (4 O) 2.58 0.07 -0.06", "O 137 (Zn4) 2.66 0.21 -0.23", "O 132 (Ga2Zn) 2.80 0.14 0.15", "O 73 (GaZn3) 2.91 0.17 0.36", "O 143 (Zn4) 2.95 -0.17 0.00", "O 129 (Zn4) 2.97 -0.13 0.23", "O 77 (GaZn2) 3.11 -0.64 -0.09", "Zn 24 (4 O) 3.26 -0.49 -0.08", "Ga 13 (4 O) 3.30 -0.33 -0.01", "O 155 (GaZn2) 3.39 -0.27 -0.05", "O 115 (Zn4) 3.53 -0.48 -0.05", "Ga 4 (4 O) 3.61 -0.12 0.07", "Zn 45 (4 O) 3.63 -0.19 0.01", "Zn 34 (4 O) 3.65 -0.37 -0.10", "Zn 66 (4 O) 3.74 -0.49 -0.07", "O 117 (Ga2Zn) 3.86 -0.09 0.03", "O 124 (GaZn3) 3.88 0.44 0.02", "Ga 22 (4 O) 3.89 0.26 -0.17", "Zn 46 (4 O) 3.94 -0.09 0.02"]}, "initial-state_shifts_in_r²SCAN_of_the_cell's_84_O": {"mean_change_from_the_perfect_film_of_the_12_within_4_Å_eV": -0.03, "greatest_eV": {"here": 1.22, "at_the_same_sites_in_the_perfect_film": 1.23}, "number_over_+0.8_eV": {"here": 1, "at_the_same_sites_in_the_perfect_film": 1}}, "rough_addition_to_the_shifts_beside_the_defect_if_it_were_alone,_with_no_background_or_free_carriers,_as_a_point_charge_in_the_film's_calculated_static_permittivity_eV": -0.25, "mean_seconds_for_one_hole_on_16_vCPUs,_with_the_last_two_starting_from_r²SCAN's_orbitals": {"the start in PBEsol": 240, "r²SCAN": 282, "LAK": 325, "HSE06": 2308}, "run_times": ["r²SCAN ground state, with core levels and field gradients, in VASP, 2 runs (156 to 157 atoms): 380 to 470 s each on 16 vCPUs (AMD EPYC).", "single points with a core hole in r²SCAN, then LAK, then HSE06, in VASP, 2 runs (157 atoms): 2,777 to 3,537 s each on 16 vCPUs (AMD EPYC, Intel Xeon).", "LAK ground state, with core levels and field gradients, in VASP (157 atoms): 330 s on 16 vCPUs (AMD EPYC).", "HSE06 ground state, with core levels and field gradients, in VASP (157 atoms): 1,886 s on 16 vCPUs (Intel Xeon)."]}